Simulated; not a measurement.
{"formula": "Nb2RuB2", "space_group": "Immm", "property": "Mössbauer parameters", "of": {"nucleus": "99Ru"}, "method": {"name": "r²SCAN", "program": "dft", "known_error": "In our tests its isomer shifts missed 11 measured ones by 0.06 mm/s on average, of a range of 1.9."}, "notes": ["The parameters are for atoms at rest. Velocities are for the γ ray of 89.4 keV. The coupling is eQVzz, for the excited level's tabulated quadrupole moment Q of +231 mb (Stone, IAEA, INDC(NDS)-0833, 2021).", "The hyperfine field rests on the calculated magnetic order, leaves out its orbital and dipolar parts, which can be as large, and isn't given as a value. In our tests on two oxides, with parallel spins, it was 0.9 and 2.9 times the measured one.", "The isomer shift is against Ru metal, from the density at the nucleus by a straight line that is fitted to the measured shifts of 11 sites. Four of those are complex ions, which we calculated in salts of our own choice. We haven't compared this nucleus's calculated couplings with measured ones.", "The gradients are those of the magnetic state, whose order, uneven filling of the orbitals or slight distortion can give a site a gradient or an asymmetry that the structure's symmetry forbids."], "caution": "The crystal's structure or ground state is in some doubt; see the notes after the results.", "structure": {"cell": {"a": 3.22, "b": 4.883, "c": 7.588}, "sites": [["Nb", "4i", 0, 0, 0.2938], ["Ru", "2b", 0, 0.5, 0.5], ["B", "4g", 0, 0.3168, 0]], "relaxed_in": "r²SCAN", "starting_structure": "a calculated one from the Alexandria database"}, "values": {"sites": {"Ru": {"isomer_shift_mm_per_s": -0.02, "quadrupole_coupling_mm_per_s": 0.86, "Vzz_1e21_V_per_m2": 11.1, "asymmetry": 0.09, "Vzz_axis": "along a", "contact_hyperfine_field_T": null}}}, "ground_state": {"method": "r²SCAN", "program": "dft", "energy_above_hull_meV_per_atom": 76, "magnetic_order": "ferromagnetic", "kind_of_order_is_decided_in_this_method": false}, "notes_on_the_results": {"notes": ["At Ru the calculation gives a contact hyperfine field of +5.9 T, counted as positive along the crystal's net spin moment.", "By Löwdin's projections, Ru's d orbitals hold 7.14 electrons, and dxy + dx²−y² − (dxz + dyz)/2 − dz² is +0.14, with z along the axis of Vzz. These counts move charge from anions to cations, so they compare only between sites with like neighbours, and to about 0.03 electron. A positive imbalance makes Vzz more positive, but uneven p orbitals, which aren't counted, often outweigh it.", "The remaining notes are on the crystal's structure and ground state.", "The magnetic order is undecided, since the lowest states are too close to rank with confidence. DFT often gives a metal weak moments that the real one lacks, so this one's may not be real."]}, "run_times": {"this_property": ["r²SCAN single point with electric field gradients, 2 runs (5 atoms, spin-polarised): 33 s (3,200 k-points) and 56 s (6,912 k-points) on 16 vCPUs (Intel Xeon).", "r²SCAN single point (5 atoms, 1,536 k-points, spin-polarised): 59 s on 4 vCPUs (Intel Xeon).", "Together these used 28 vCPU-minutes."]}}